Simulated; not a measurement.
{"formula": "Tl2Co(H2P2O7)2·2H2O", "space_group": "P-1", "property": "effective masses", "method": {"name": "r²SCAN+U without spin–orbit coupling or phonons, as the bare bands' conductivity masses, averaged over each edge's carriers at 300 K", "program": "The DFT code and BoltzTraP2 26.3.1"}, "notes": ["A carrier's mass is the harmonic mean over directions.", "The distance to the next band is the least at one k-point, among the states within 0.1 eV of the edge.", "A density-of-states mass is that of one band with both spins which would hold as many carriers.", "The moments are held in their order, which a real crystal may have lost at 300 K. Another order, even of nearly the same energy, can halve or double a heavy mass.", "Values are capped at 50 mₑ. A heavier mass is only rough, and the interpolation's noise can make it far too light.", "These masses can depend strongly on the U, and with the same U two codes differed by a quarter in one of our tests. Real carriers in such a crystal may hop as small polarons, which are left out.", "Coordinates of k are in the reciprocal axes of the conventional cell.", "The remaining notes are on the crystal's structure and ground state.", "In our tests on oxides, the gap in r²SCAN with a U missed measured ones by 0.5 eV on average, and was about as often too wide as too narrow.", "r²SCAN+U can choose the wrong magnetic order, or give one to a crystal that really has none."], "caution": "Some of these results are doubtful; see the notes after them.", "values": {"electron_mass_mₑ": "over 50", "electron_masses_by_direction_mₑ": {"at 4° from b": "over 50", "at 2° from a": "over 50", "at 2° from the normal to the ab plane": "over 50"}, "electron_density_of_states_mass_mₑ": 13, "effective_density_of_conduction_states_at_300_K_per_cm3": 1.2e+21, "conduction_bottom_at": "zone-boundary point k = (0, 0.5, 0.5)", "distance_to_the_next_conduction_band_of_its_spin_eV": 0.51, "distance_to_the_conduction_bottom_of_the_other_spin_eV": 0.64, "hole_mass_mₑ": 45, "hole_masses_by_direction_mₑ": {"at 5° from b": 21, "at 14° from c": "over 50", "at 3° from the normal to the bc plane": "over 50"}, "hole_density_of_states_mass_mₑ": 11, "effective_density_of_valence_states_at_300_K_per_cm3": 8.6e+20, "valence_top_at": "zone-boundary point k = (0, 0.5, 0.5)", "distance_to_the_next_valence_band_of_its_spin_eV": 0.04, "distance_to_the_valence_top_of_the_other_spin_eV": 0.57}, "structure": {"cell": {"a": 6.944, "b": 7.432, "c": 7.662, "alpha": 80.66, "beta": 72.16, "gamma": 84.79}, "sites": [["Tl", "2i", 0.3929, 0.7733, 0.1981], ["Co", "1a", 0, 0, 0], ["H", "2i", 0.1226, 0.1844, 0.6484], ["H", "2i", 0.1103, 0.3205, 0.7906], ["H", "2i", 0.2359, 0.4568, 0.0374], ["H", "2i", 0.4381, 0.234, 0.4196], ["P", "2i", 0.1634, 0.228, 0.2615], ["P", "2i", 0.2511, 0.6929, 0.7448], ["O", "2i", 0.0516, 0.2113, 0.7742], ["O", "2i", 0.0753, 0.738, 0.6444], ["O", "2i", 0.194, 0.1054, 0.1158], ["O", "2i", 0.2475, 0.1573, 0.4193], ["O", "2i", 0.2505, 0.4192, 0.1682], ["O", "2i", 0.226, 0.4991, 0.8429], ["O", "2i", 0.2451, 0.8347, 0.866], ["O", "2i", 0.4395, 0.7063, 0.5701]], "relaxed_in": "r²SCAN+U (U = 2.3 eV on Co)", "starting_structure": "a calculated one from the Materials Project"}, "ground_state": {"method": "r²SCAN+U", "program": "dft", "energy_above_hull_meV_per_atom": 0, "magnetic_order": "ferromagnetic", "kind_of_order_is_decided_in_this_method": false}, "notes_on_the_results": {"notes": ["Electrons, whose edge lies at the zone-boundary point k = (0, 0.5, 0.5): 71 mₑ at 4° from b, 170 at 2° from a and 1800 at 2° from the normal to the ab plane, with a harmonic mean of 150. Their density-of-states mass, that of one band with both spins which would hold as many carriers as all their valleys do, is 13.4 mₑ. At the edge's own wavevector, the next band of its spin lies 0.51 eV higher. Among the states within 0.1 eV of the edge, that vertical distance is no smaller. The other spin's edge lies about 0.64 eV higher.", "Holes, whose edge lies at the zone-boundary point k = (0, 0.5, 0.5): 21.3 mₑ at 5° from b, 58 at 14° from c and 400 at 3° from the normal to the bc plane, with a harmonic mean of 45.1. Their density-of-states mass, that of one band with both spins which would hold as many carriers as all their valleys do, is 10.6 mₑ. At the edge's own wavevector, the next band of its spin lies 0.06 eV lower. Among the states within 0.1 eV of the edge, that vertical distance falls to about 0.04 eV. The other spin's edge lies about 0.57 eV lower.", "The remaining notes are on the crystal's structure and ground state.", "The magnetic order is undecided, since the lowest states are too close to rank with confidence."], "on_the_method": {"known_error": "We have no test on magnets or on bands as narrow as its electrons' and holes', whose masses depend strongly on the functional and the U, and whose real carriers often hop as small polarons."}}, "run_times": {"this_property": ["r²SCAN+U single point with band energies, 4 runs (31 atoms, 120 k-points, spin-polarised): from 35 s (bands at 51 k-points) to 78 s (bands at 320 k-points) on 16 vCPUs (AMD EPYC), summing to 3.8 min.", "BoltzTraP2, band interpolation and Boltzmann transport (31 atoms, 3 bands, 103 irreducible k-points): 3 s on 4 vCPUs (AMD EPYC).", "Together these used 62 vCPU-minutes."]}}